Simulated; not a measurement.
{"formula": "MnSn(BO3)2", "space_group": "R-3", "property": "shifts of the vibrations at Γ with pressure", "method": {"name": "harmonic modes at Γ, from force constants by displacements in r²SCAN+U, in cells with 2% less and more volume, with the shape and atoms relaxed, in the same magnetic order", "program": "The DFT code, with our own scripts for the modes and their slopes", "known_error": "We haven't tested a magnet's slopes against measurement, but in 14 insulators without moments, half of 62 measured slopes, all under 10 cm⁻¹ per GPa, were met within 0.4."}, "notes": ["A Grüneisen parameter is −d ln ν/d ln V, and a slope is that times the frequency over the bulk modulus, both at zero pressure and 0 K.", "Polar modes are taken at their transverse frequencies.", "The magnetic order lowers the symmetry, and so splits some lines. Their means are given.", "In our tests, two codes' Grüneisen parameters differed by up to 0.15 for lines above 170 cm⁻¹, and mostly by up to 0.4 for those from 90 to 150, and none under 90 was compared.", "The values leave out spin–orbit coupling.", "The remaining notes are on the crystal's structure and ground state.", "In our tests on oxides of divalent Mn or Ni, the gap in r²SCAN with a U was mostly too narrow, by up to 1.8 eV.", "r²SCAN+U can choose the wrong magnetic order, or give one to a crystal that really has none."], "values": {"highest_mode_slope_cm-1_per_GPa": 4.7, "highest_mode_gruneisen_parameter": 0.55, "least_gruneisen_parameter_of_modes_from_50_cm-1": -0.12, "modes": [{"frequency_cm-1": 174, "symmetry": "Eu", "allowed_in": "infrared", "gruneisen_parameter": 1.19, "slope_cm-1_per_GPa": 1.4, "kinetic_energy_and_motion": "Mn 61%, O 21%, Sn 17%"}, {"frequency_cm-1": 193, "symmetry": "Au", "allowed_in": "infrared", "gruneisen_parameter": 0.92, "slope_cm-1_per_GPa": 1.2, "kinetic_energy_and_motion": "Mn 49%, O 46%"}, {"frequency_cm-1": 227, "symmetry": "Eu", "allowed_in": "infrared", "gruneisen_parameter": 0.81, "slope_cm-1_per_GPa": 1.3, "kinetic_energy_and_motion": "O 63%, Sn 18%, Mn 18%"}, {"frequency_cm-1": 239, "symmetry": "Eg", "allowed_in": "Raman", "gruneisen_parameter": 1.23, "slope_cm-1_per_GPa": 2.0, "kinetic_energy_and_motion": "O 88%; shifts BO₃ groups"}, {"frequency_cm-1": 266, "symmetry": "Au", "allowed_in": "infrared", "gruneisen_parameter": 0.81, "slope_cm-1_per_GPa": 1.5, "kinetic_energy_and_motion": "Sn 42%, Mn 31%, O 26%"}, {"frequency_cm-1": 313, "symmetry": "Ag", "allowed_in": "Raman", "gruneisen_parameter": 0.88, "slope_cm-1_per_GPa": 1.9, "kinetic_energy_and_motion": "O 87%; shifts BO₃ groups"}, {"frequency_cm-1": 368, "symmetry": "Eu", "allowed_in": "infrared", "gruneisen_parameter": 1.54, "slope_cm-1_per_GPa": 3.9, "kinetic_energy_and_motion": "O 67%, Sn 22%"}, {"frequency_cm-1": 380, "symmetry": "Eg", "allowed_in": "Raman", "gruneisen_parameter": 1.52, "slope_cm-1_per_GPa": 3.9, "kinetic_energy_and_motion": "O 95%; turns BO₃ groups"}, {"frequency_cm-1": 416, "symmetry": "Au", "allowed_in": "infrared", "gruneisen_parameter": 1.75, "slope_cm-1_per_GPa": 5.0, "kinetic_energy_and_motion": "O 70%, Sn 16%; turns BO₃ groups"}, {"frequency_cm-1": 463, "symmetry": "Ag", "allowed_in": "Raman", "gruneisen_parameter": 1.49, "slope_cm-1_per_GPa": 4.7, "kinetic_energy_and_motion": "O 77%, B 23%"}, {"frequency_cm-1": 645, "symmetry": "Eg", "allowed_in": "Raman", "gruneisen_parameter": 0.53, "slope_cm-1_per_GPa": 2.4, "kinetic_energy_and_motion": "O 93%; bends BO₃ groups"}, {"frequency_cm-1": 666, "symmetry": "Eu", "allowed_in": "infrared", "gruneisen_parameter": 0.69, "slope_cm-1_per_GPa": 3.1, "kinetic_energy_and_motion": "O 90%; bends BO₃ groups"}, {"frequency_cm-1": 713, "symmetry": "Au", "allowed_in": "infrared", "gruneisen_parameter": -0.12, "slope_cm-1_per_GPa": -0.6, "kinetic_energy_and_motion": "B 74%, O 26%; bends BO₃ groups"}, {"frequency_cm-1": 738, "symmetry": "Ag", "allowed_in": "Raman", "gruneisen_parameter": -0.02, "slope_cm-1_per_GPa": -0.1, "kinetic_energy_and_motion": "B 64%, O 36%; bends BO₃ groups"}, {"frequency_cm-1": 945, "symmetry": "Ag", "allowed_in": "Raman", "gruneisen_parameter": 0.48, "slope_cm-1_per_GPa": 3.1, "kinetic_energy_and_motion": "O 100%; stretches B–O symmetrically"}, {"frequency_cm-1": 950, "symmetry": "Au", "allowed_in": "infrared", "gruneisen_parameter": 0.49, "slope_cm-1_per_GPa": 3.2, "kinetic_energy_and_motion": "O 100%; stretches B–O symmetrically"}, {"frequency_cm-1": 1238, "symmetry": "Eg", "allowed_in": "Raman", "gruneisen_parameter": 0.58, "slope_cm-1_per_GPa": 4.9, "kinetic_energy_and_motion": "B 76%, O 24%; stretches B–O antisymmetrically"}, {"frequency_cm-1": 1239, "symmetry": "Eu", "allowed_in": "infrared", "gruneisen_parameter": 0.55, "slope_cm-1_per_GPa": 4.7, "kinetic_energy_and_motion": "B 74%, O 26%; stretches B–O antisymmetrically"}], "bulk_modulus_GPa": 146, "percent_change_of_axes_for_1_percent_of_volume": {"a": 0.21, "c": 0.59}}, "structure": {"cell": {"a": 4.784, "c": 15.337}, "sites": [["Mn", "3a", 0, 0, 0], ["Sn", "3b", 0, 0, 0.5], ["B", "6c", 0, 0, 0.2449], ["O", "18f", 0.0132, 0.2941, 0.2459]], "relaxed_in": "r²SCAN+U (U = 1.7 eV on Mn)", "starting_structure": "a measured one from the Crystallography Open Database"}, "ground_state": {"method": "r²SCAN+U", "program": "dft", "energy_above_hull_meV_per_atom": 0, "magnetic_order": "antiferromagnetic"}, "notes_on_the_results": {"notes": ["A separate calculation of its harmonic spectrum, by frozen waves, found no imaginary mode at its own wavevectors."]}, "run_times": {"this_property": ["r²SCAN+U relaxation in a fixed cell, 9 runs (20 atoms, 200 k-points, spin-polarised): from 23 s (2 steps) to 44 s (4 steps) on 16 vCPUs (AMD EPYC), summing to 5.1 min.", "r²SCAN+U finite-difference Γ-point phonons with their ground state, 3 runs (20 atoms, 48 k-points, spin-polarised): 3.5 min each on 16 vCPUs (AMD EPYC), summing to 11 min.", "Together these used 4.2 vCPU-hours."]}}